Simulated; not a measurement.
{"material": "amorphous Al₁O₀.₆N₀.₆ on monolayer MoTe₂", "family": "amorphous insulators on monolayer channels", "design": {"channel": "MoTe2", "host": "Al", "guest": "Al", "share": 0.5, "nitrogen": 0.5}, "what": "one periodic stack of amorphous Al₁O₀.₆N₀.₆ and monolayer MoTe₂, with two interfaces", "formula": "Al84Mo12H8N52O52Te24", "method": "A stack is periodic, with one perfect trigonal prismatic sheet of 12 formula units between the two faces of a film of the insulator. The film was melted and quenched alone by the learned potential PET-MAD, with every mass set to 25 u, and four hydrogens on each face, which extra anions balance (two H₂O in an oxide). Restraints kept it within 21 Å, the anions apart, and each hydrogen on an anion near its face. That potential, with D3's dispersion, laid the sheet on the film and set the stack's height. Then r²SCAN+rVV10 relaxed its atoms for up to about eight steps at Γ, and r²SCAN at one other k-point lined up the sheet and the film's middle by the potentials at their atoms. The insulator's edges are medians over 6 cells of the glass alone, which PET-MAD quenched and r²SCAN relaxed. They are from PBE0 with 1/ε∞ of exact exchange, in one snapshot of PET-MAD's zero-point and 300 K vibrations. The sheet is cut from the 2H crystal, as r²SCAN+rVV10 relaxes that. Its edges are the free sheet's in HSE06, each moved as spin–orbit coupling moves r²SCAN's. The code is our DFT code, but for the crystal, the spin–orbit shifts and the glass's ε∞, which are VASP's.", "check_against_measurements": {"summary": "This method failed its check, against 20 barriers for holes by photoemission on MoS₂ and WS₂ of one or more layers. A change of insulator was 1.31 eV off (root mean square), where 0.5 was allowed and predicting no change gives 1.28. The values were 1.0 eV off, and the worst, one each of TiO₂ and ZnO, 2.5 eV. Three changes of channel on silica were 0.95 eV off, against 0.57. Six conduction edges by internal photoemission were from 0.4 eV too low to 1.4 eV too high. These figures are from before hydrogen was tethered to the anions in the melt. The channel's gap, which the barrier for electrons subtracts, is unchecked, as are the density, the permittivity and the bonds.", "properties": {}}, "caveats": ["The barriers rest on the dipoles of the film's faces, which the potential and the assumed amount of hydrogen set, and the standard errors leave that out. The potential feels no long-range field, and nothing keeps a film unpolarised. So a stack's barriers are for the film's middle, between faces whose own can differ by 2 eV. An insulator that is grown on a sheet may meet it quite differently, and its screening of the sheet's gap isn't included.", "A stack has a gap if r²SCAN gives it over 0.3 eV at its one k-point. The others are averaged in, and the mean is unsound if they are the majority.", "By our own rule, a cell is partly crystallised if its cations' strongest Bragg peak is over half a perfect crystal's. Glassy ones have 0.15 to 0.4 of it, and some lie between.", "The hybrid's gaps of these glasses can miss those of real films by about 2 eV either way. Silica's is 9.9 eV against a measured 8.9 (Afanas'ev and Stesmans, 2000).", "The quick quench leaves defects in some films, such as molecules of water, or silicon with under four anions."], "this_stack": {"electron_barrier_ev": 1.633, "hole_barrier_ev": 1.692, "r2scan_gap_at_one_k_point_ev": 1.064}, "mean_of_all_stacks": {"electron_barrier_ev": 1.166, "hole_barrier_ev": 2.157, "percent_with_a_gap": 100.0}, "partly_crystallised": false, "strongest_bragg_peak_of_the_cations": 0.189, "closest_pair_across_without_hydrogen": {"atoms": "Te–N", "angstrom": 2.82}, "hydrogens_on_no_anion": 0, "oxygens_with_two_or_more_hydrogens": 0, "quench_ps": 13.8, "structure_from_learned_potential": {"lattice_angstrom": [[12.271, 0.0, 0.0], [-6.135, 10.627, 0.0], [0.0, 0.0, 26.785]], "sites_fractional": [["Mo", 0.1548, 0.6227, 0.0571], ["Te", 0.8203, 0.2885, 0.9896], ["Te", 0.8215, 0.2881, 0.1219], ["Mo", 0.319, 0.9532, 0.0582], ["Te", 0.9889, 0.624, 0.9902], ["Te", 0.9883, 0.6213, 0.1248], ["Mo", 0.1539, 0.1207, 0.0578], ["Te", 0.8271, 0.7918, 0.9891], ["Te", 0.8192, 0.7881, 0.1241], ["Mo", 0.3207, 0.4569, 0.0579], ["Te", 0.9898, 0.1222, 0.989], ["Te", 0.9884, 0.123, 0.1247], ["Mo", 0.4866, 0.7871, 0.0561], ["Te", 0.1549, 0.4562, 0.9899], ["Te", 0.1525, 0.4549, 0.1239], ["Mo", 0.4897, 0.2898, 0.0573], ["Te", 0.1542, 0.9531, 0.9915], ["Te", 0.1534, 0.9545, 0.1257], ["Mo", 0.6556, 0.6235, 0.0554], ["Te", 0.3219, 0.2907, 0.9918], ["Te", 0.3224, 0.2897, 0.1243], ["Mo", 0.8244, 0.9563, 0.0566], ["Te", 0.4851, 0.6197, 0.9894], ["Te", 0.4898, 0.623, 0.1233], ["Mo", 0.6535, 0.1206, 0.0561], ["Te", 0.3202, 0.7888, 0.9896], ["Te", 0.3217, 0.787, 0.1245], ["Mo", 0.8215, 0.4567, 0.0564], ["Te", 0.4845, 0.1189, 0.9909], ["Te", 0.4881, 0.1221, 0.1239], ["Mo", 0.9872, 0.7879, 0.0589], ["Te", 0.654, 0.4543, 0.9886], ["Te", 0.6564, 0.4585, 0.1237], ["Mo", 0.9886, 0.2882, 0.0563], ["Te", 0.656, 0.9541, 0.9895], ["Te", 0.6547, 0.9527, 0.1221], ["Al", 0.8505, 0.3827, 0.3628], ["O", 0.5998, 0.6846, 0.7134], ["N", 0.111, 0.0802, 0.8048], ["O", 0.316, 0.743, 0.451], ["N", 0.6515, 0.1044, 0.2314], ["Al", 0.2912, 0.6561, 0.274], ["N", 0.3462, 0.7735, 0.6603], ["Al", 0.3479, 0.9572, 0.5955], ["N", 0.2651, 0.7944, 0.5635], ["Al", 0.2112, 0.278, 0.4973], ["Al", 0.1186, 0.7929, 0.5802], ["Al", 0.7264, 0.5277, 0.4397], ["N", 0.5617, 0.205, 0.8778], ["O", 0.4524, 0.6304, 0.4126], ["Al", 0.8942, 0.6926, 0.518], ["N", 0.0496, 0.666, 0.6286], ["N", 0.9347, 0.9366, 0.27], ["Al", 0.9933, 0.5747, 0.2676], ["Al", 0.5481, 0.0541, 0.5451], ["Al", 0.1805, 0.2627, 0.6989], ["Al", 0.0138, 0.1048, 0.2746], ["Al", 0.6205, 0.7086, 0.3955], ["Al", 0.3371, 0.0987, 0.426], ["Al", 0.2887, 0.9309, 0.7784], ["Al", 0.1787, 0.0014, 0.8432], ["O", 0.7278, 0.4366, 0.498], ["N", 0.2106, 0.158, 0.552], ["Al", 0.9467, 0.0952, 0.4383], ["O", 0.1778, 0.9183, 0.2889], ["Al", 0.7521, 0.8541, 0.7869], ["N", 0.1878, 0.3175, 0.7595], ["Al", 0.9162, 0.8974, 0.6746], ["N", 0.9271, 0.6289, 0.7528], ["Al", 0.4908, 0.6483, 0.7635], ["O", 0.7555, 0.6891, 0.535], ["N", 0.2012, 0.9484, 0.6171], ["N", 0.8582, 0.4366, 0.2398], ["N", 0.8331, 0.4736, 0.4135], ["N", 0.3419, 0.2276, 0.4648], ["Al", 0.3659, 0.7861, 0.5145], ["O", 0.5761, 0.5052, 0.4638], ["O", 0.3553, 0.3977, 0.6013], ["O", 0.2599, 0.1003, 0.3666], ["N", 0.5279, 0.603, 0.5608], ["Al", 0.8349, 0.2775, 0.6162], ["O", 0.6163, 0.0547, 0.8067], ["O", 0.1567, 0.7069, 0.7287], ["N", 0.0322, 0.8636, 0.7067], ["O", 0.594, 0.807, 0.6247], ["Al", 0.0846, 0.3641, 0.5938], ["N", 0.6078, 0.9675, 0.7038], ["N", 0.7752, 0.759, 0.648], ["O", 0.7784, 0.3549, 0.7793], ["N", 0.1994, 0.9257, 0.4358], ["Al", 0.7912, 0.0833, 0.7077], ["Al", 0.0504, 0.5997, 0.7711], ["O", 0.5294, 0.5518, 0.8004], ["O", 0.3798, 0.8592, 0.7665], ["N", 0.9317, 0.3471, 0.4822], ["O", 0.5093, 0.9062, 0.882], ["Al", 0.3353, 0.5198, 0.5652], ["Al", 0.3708, 0.1898, 0.5289], ["N", 0.2534, 0.1761, 0.6733], ["O", 0.5419, 0.6324, 0.3285], ["Al", 0.5061, 0.8755, 0.6437], ["N", 0.0024, 0.3807, 0.3662], ["Al", 0.1395, 0.5466, 0.3628], ["O", 0.1909, 0.5027, 0.4212], ["Al", 0.3932, 0.5436, 0.3572], ["N", 0.6745, 0.465, 0.827], ["Al", 0.3267, 0.919, 0.3004], ["O", 0.9834, 0.4176, 0.6157], ["Al", 0.6664, 0.3367, 0.5492], ["O", 0.4074, 0.0711, 0.5419], ["Al", 0.2343, 0.2436, 0.6112], ["Al", 0.5663, 0.0983, 0.3694], ["O", 0.9317, 0.6828, 0.2572], ["O", 0.3457, 0.6316, 0.5199], ["N", 0.8262, 0.9865, 0.8394], ["Al", 0.6733, 0.6212, 0.8393], ["N", 0.9543, 0.9517, 0.4512], ["Al", 0.8821, 0.8234, 0.4006], ["Al", 0.2277, 0.6756, 0.6165], ["N", 0.134, 0.2204, 0.3154], ["Al", 0.9595, 0.07, 0.7855], ["Al", 0.0563, 0.8866, 0.4697], ["O", 0.0845, 0.2408, 0.4503], ["N", 0.487, 0.0428, 0.3103], ["Al", 0.5453, 0.9587, 0.2746], ["Al", 0.0477, 0.3674, 0.4371], ["N", 0.6477, 0.7274, 0.885], ["O", 0.3023, 0.0207, 0.7245], ["Al", 0.3982, 0.172, 0.8735], ["Al", 0.5104, 0.456, 0.5842], ["O", 0.9019, 0.1152, 0.3764], ["Al", 0.0087, 0.2506, 0.3378], ["O", 0.0954, 0.6485, 0.3956], ["O", 0.9255, 0.1894, 0.2785], ["N", 0.8487, 0.9388, 0.7338], ["N", 0.4062, 0.3947, 0.3665], ["O", 0.7947, 0.9076, 0.5591], ["N", 0.8037, 0.0534, 0.4767], ["Al", 0.504, 0.0393, 0.8556], ["N", 0.3527, 0.0309, 0.8321], ["O", 0.7665, 0.1972, 0.6715], ["O", 0.6972, 0.4957, 0.7131], ["O", 0.7364, 0.2236, 0.3406], ["O", 0.6356, 0.4734, 0.2858], ["Al", 0.8094, 0.9041, 0.4938], ["N", 0.6979, 0.976, 0.2994], ["Al", 0.6851, 0.7514, 0.5881], ["Al", 0.5444, 0.9224, 0.7663], ["Al", 0.9459, 0.6401, 0.3867], ["Al", 0.3104, 0.7269, 0.7232], ["Al", 0.9664, 0.7931, 0.7745], ["N", 0.0354, 0.8465, 0.537], ["Al", 0.5949, 0.1116, 0.6703], ["O", 0.1224, 0.2819, 0.6419], ["Al", 0.9305, 0.5216, 0.5973], ["N", 0.8267, 0.764, 0.8164], ["O", 0.6192, 0.9938, 0.4009], ["Al", 0.8816, 0.045, 0.5967], ["O", 0.9435, 0.5785, 0.5329], ["N", 0.2375, 0.0788, 0.9044], ["Al", 0.5698, 0.8129, 0.8625], ["O", 0.3847, 0.8222, 0.2674], ["Al", 0.3966, 0.1892, 0.7096], ["N", 0.5168, 0.0161, 0.6135], ["Al", 0.1072, 0.9951, 0.5762], ["Al", 0.6522, 0.3807, 0.6612], ["O", 0.1373, 0.6188, 0.2913], ["O", 0.2227, 0.532, 0.6057], ["N", 0.761, 0.3885, 0.6083], ["Al", 0.4254, 0.3899, 0.4398], ["N", 0.9899, 0.8056, 0.3561], ["Al", 0.3273, 0.5878, 0.4569], ["N", 0.5815, 0.8064, 0.7936], ["O", 0.5989, 0.4834, 0.6371], ["N", 0.5449, 0.2249, 0.6834], ["N", 0.3717, 0.3065, 0.8504], ["Al", 0.2703, 0.2404, 0.3471], ["Al", 0.7848, 0.5176, 0.271], ["O", 0.2845, 0.5756, 0.3309], ["N", 0.8937, 0.7033, 0.4475], ["O", 0.4046, 0.2806, 0.762], ["Al", 0.6083, 0.6405, 0.501], ["Al", 0.8769, 0.456, 0.4789], ["Al", 0.9056, 0.3245, 0.7912], ["N", 0.9042, 0.1981, 0.577], ["Al", 0.2509, 0.2376, 0.7968], ["O", 0.178, 0.366, 0.543], ["Al", 0.6284, 0.9346, 0.4632], ["Al", 0.7727, 0.4939, 0.7682], ["Al", 0.6995, 0.3175, 0.8438], ["N", 0.8243, 0.2616, 0.8545], ["O", 0.8091, 0.0054, 0.6542], ["O", 0.3219, 0.5904, 0.2234], ["O", 0.5133, 0.3227, 0.5561], ["Al", 0.7833, 0.8859, 0.2986], ["N", 0.1176, 0.8433, 0.8103], ["Al", 0.7404, 0.9903, 0.368], ["Al", 0.1832, 0.9961, 0.6801], ["O", 0.8909, 0.5276, 0.3248], ["O", 0.6868, 0.2017, 0.5341], ["N", 0.8782, 0.1683, 0.767], ["Al", 0.2291, 0.793, 0.4187], ["O", 0.3294, 0.435, 0.4721], ["Al", 0.837, 0.1975, 0.5141], ["N", 0.0567, 0.4659, 0.7879], ["Al", 0.7666, 0.1546, 0.2848], ["N", 0.7606, 0.8472, 0.3657], ["O", 0.2708, 0.8581, 0.3591], ["Al", 0.5039, 0.3964, 0.8067], ["Al", 0.6897, 0.8426, 0.6795], ["Al", 0.1648, 0.9255, 0.3625], ["N", 0.6592, 0.7862, 0.4619], ["N", 0.3314, 0.6055, 0.7517], ["O", 0.4901, 0.1343, 0.4144], ["Al", 0.5747, 0.5073, 0.3361], ["O", 0.0011, 0.0051, 0.6198], ["Al", 0.7746, 0.1034, 0.8259], ["Al", 0.8117, 0.8503, 0.8752], ["Al", 0.005, 0.8351, 0.2866], ["Al", 0.1957, 0.4644, 0.7681], ["O", 0.6841, 0.5928, 0.3848], ["N", 0.5221, 0.9209, 0.5102], ["Al", 0.0335, 0.7149, 0.6922], ["Al", 0.6725, 0.6103, 0.6802], ["H", 0.8482, 0.4132, 0.2031], ["H", 0.2968, 0.5029, 0.2232], ["H", 0.6117, 0.1582, 0.2247], ["H", 0.6901, 0.0971, 0.1989], ["H", 0.8695, 0.279, 0.8878], ["H", 0.1955, 0.1284, 0.915], ["H", 0.3552, 0.3457, 0.8808], ["H", 0.1148, 0.7842, 0.8378]]}, "structure_after_r2scan": {"lattice_angstrom": [[12.271, 0.0, 0.0], [-6.135, 10.627, 0.0], [0.0, 0.0, 26.785]], "sites_fractional": [["Mo", 0.1592, 0.5916, 0.0582], ["Te", 0.8286, 0.2629, 0.9921], ["Te", 0.8294, 0.2628, 0.1222], ["Mo", 0.3239, 0.928, 0.058], ["Te", 0.9963, 0.5974, 0.9907], ["Te", 0.9965, 0.596, 0.126], ["Mo", 0.1594, 0.0902, 0.0583], ["Te", 0.8336, 0.7669, 0.9912], ["Te", 0.826, 0.7614, 0.1241], ["Mo", 0.3286, 0.4335, 0.0596], ["Te", 0.997, 0.0955, 0.9903], ["Te", 0.9966, 0.0964, 0.126], ["Mo", 0.4972, 0.761, 0.0573], ["Te", 0.1631, 0.429, 0.9904], ["Te", 0.1593, 0.427, 0.1262], ["Mo", 0.5001, 0.2639, 0.0574], ["Te", 0.1593, 0.9256, 0.9899], ["Te", 0.1608, 0.9274, 0.1271], ["Mo", 0.6589, 0.5942, 0.0562], ["Te", 0.3297, 0.2653, 0.9942], ["Te", 0.3299, 0.262, 0.1244], ["Mo", 0.8299, 0.9327, 0.058], ["Te", 0.4918, 0.5933, 0.9895], ["Te", 0.4979, 0.5972, 0.1257], ["Mo", 0.6581, 0.092, 0.0576], ["Te", 0.3265, 0.7603, 0.9912], ["Te", 0.3282, 0.7613, 0.124], ["Mo", 0.8285, 0.4336, 0.0577], ["Te", 0.4917, 0.0923, 0.9906], ["Te", 0.4919, 0.0943, 0.1241], ["Mo", 0.9974, 0.7621, 0.0596], ["Te", 0.6626, 0.4295, 0.9888], ["Te", 0.6622, 0.4317, 0.1249], ["Mo", 0.9992, 0.2619, 0.0575], ["Te", 0.6629, 0.9296, 0.9905], ["Te", 0.6613, 0.9272, 0.1248], ["Al", 0.8491, 0.3869, 0.3629], ["O", 0.5992, 0.6908, 0.7141], ["N", 0.1092, 0.0841, 0.8042], ["O", 0.3152, 0.749, 0.4505], ["N", 0.6502, 0.1077, 0.2305], ["Al", 0.2902, 0.6605, 0.2733], ["N", 0.3459, 0.7762, 0.6604], ["Al", 0.3465, 0.9627, 0.5949], ["N", 0.2637, 0.7996, 0.5635], ["Al", 0.2114, 0.2837, 0.4965], ["Al", 0.1169, 0.7979, 0.5802], ["Al", 0.7268, 0.5347, 0.4393], ["N", 0.5582, 0.2099, 0.8785], ["O", 0.4519, 0.6368, 0.4123], ["Al", 0.8922, 0.6972, 0.5177], ["N", 0.0492, 0.671, 0.6285], ["N", 0.9317, 0.9395, 0.2692], ["Al", 0.9902, 0.5751, 0.2669], ["Al", 0.5476, 0.0597, 0.5451], ["Al", 0.1793, 0.269, 0.6986], ["Al", 0.0122, 0.1084, 0.2739], ["Al", 0.6199, 0.7147, 0.3947], ["Al", 0.3341, 0.1024, 0.4255], ["Al", 0.2885, 0.9362, 0.7783], ["Al", 0.1775, 0.0053, 0.8426], ["O", 0.7274, 0.4428, 0.4979], ["N", 0.2094, 0.1627, 0.5513], ["Al", 0.9462, 0.1009, 0.4373], ["O", 0.1758, 0.9217, 0.288], ["Al", 0.7504, 0.8586, 0.7868], ["N", 0.1857, 0.3229, 0.7594], ["Al", 0.9155, 0.9031, 0.6745], ["N", 0.9254, 0.6339, 0.7522], ["Al", 0.4904, 0.6537, 0.7646], ["O", 0.7535, 0.6933, 0.5353], ["N", 0.2, 0.9536, 0.6169], ["N", 0.854, 0.4336, 0.2412], ["N", 0.8325, 0.4791, 0.4134], ["N", 0.3393, 0.2324, 0.4643], ["Al", 0.3648, 0.7919, 0.5141], ["O", 0.5758, 0.5108, 0.4636], ["O", 0.3543, 0.4028, 0.6006], ["O", 0.2572, 0.1041, 0.366], ["N", 0.5258, 0.6095, 0.5607], ["Al", 0.8328, 0.282, 0.6155], ["O", 0.6149, 0.0606, 0.8068], ["O", 0.1547, 0.7093, 0.7281], ["N", 0.0309, 0.8687, 0.7066], ["O", 0.5952, 0.8143, 0.6247], ["Al", 0.0828, 0.3688, 0.5928], ["N", 0.6081, 0.9716, 0.7038], ["N", 0.7742, 0.7644, 0.6481], ["O", 0.7756, 0.3598, 0.779], ["N", 0.1972, 0.9302, 0.4353], ["Al", 0.7907, 0.0896, 0.708], ["Al", 0.0488, 0.6054, 0.7714], ["O", 0.529, 0.5582, 0.802], ["O", 0.3792, 0.8645, 0.7663], ["N", 0.9306, 0.3523, 0.4816], ["O", 0.511, 0.9139, 0.883], ["Al", 0.334, 0.5249, 0.5645], ["Al", 0.3699, 0.1952, 0.5284], ["N", 0.2525, 0.1821, 0.6732], ["O", 0.5405, 0.6376, 0.328], ["Al", 0.5049, 0.8799, 0.6437], ["N", 0.002, 0.3861, 0.3658], ["Al", 0.139, 0.5521, 0.3624], ["O", 0.1901, 0.508, 0.4211], ["Al", 0.3922, 0.5496, 0.357], ["N", 0.6734, 0.4702, 0.8277], ["Al", 0.3255, 0.9246, 0.2994], ["O", 0.9813, 0.422, 0.6147], ["Al", 0.6653, 0.343, 0.5491], ["O", 0.4066, 0.0766, 0.5415], ["Al", 0.2331, 0.2491, 0.6106], ["Al", 0.564, 0.1016, 0.3685], ["O", 0.9287, 0.6832, 0.2561], ["O", 0.3444, 0.6373, 0.5193], ["N", 0.8252, 0.9917, 0.8398], ["Al", 0.6727, 0.6259, 0.8406], ["N", 0.9535, 0.9575, 0.4505], ["Al", 0.882, 0.8293, 0.3998], ["Al", 0.2274, 0.6808, 0.6162], ["N", 0.1336, 0.226, 0.3141], ["Al", 0.9576, 0.0749, 0.7857], ["Al", 0.0539, 0.8905, 0.4694], ["O", 0.0844, 0.2464, 0.4493], ["N", 0.4861, 0.0476, 0.3093], ["Al", 0.5439, 0.963, 0.2739], ["Al", 0.047, 0.3726, 0.4365], ["N", 0.65, 0.7345, 0.8864], ["O", 0.3011, 0.0262, 0.7245], ["Al", 0.3936, 0.1757, 0.8744], ["Al", 0.51, 0.4628, 0.5838], ["O", 0.9013, 0.1203, 0.3755], ["Al", 0.0075, 0.2556, 0.3368], ["O", 0.0951, 0.6544, 0.3948], ["O", 0.924, 0.1936, 0.2776], ["N", 0.8473, 0.9438, 0.734], ["N", 0.4049, 0.4002, 0.3664], ["O", 0.794, 0.9134, 0.5585], ["N", 0.803, 0.0589, 0.4757], ["Al", 0.5026, 0.0451, 0.856], ["N", 0.3515, 0.0366, 0.832], ["O", 0.7651, 0.2025, 0.6712], ["O", 0.6947, 0.5014, 0.7134], ["O", 0.7354, 0.2278, 0.3405], ["O", 0.634, 0.4772, 0.2854], ["Al", 0.8086, 0.9099, 0.493], ["N", 0.6959, 0.98, 0.2988], ["Al", 0.6846, 0.757, 0.588], ["Al", 0.5435, 0.9279, 0.7667], ["Al", 0.9447, 0.6446, 0.3859], ["Al", 0.3091, 0.7314, 0.7235], ["Al", 0.9656, 0.7974, 0.7745], ["N", 0.0338, 0.8514, 0.5368], ["Al", 0.5934, 0.1166, 0.6702], ["O", 0.1217, 0.2878, 0.6415], ["Al", 0.9293, 0.5271, 0.5972], ["N", 0.8257, 0.7688, 0.8166], ["O", 0.6178, 0.9979, 0.4002], ["Al", 0.8805, 0.05, 0.5966], ["O", 0.9428, 0.5837, 0.5328], ["N", 0.2326, 0.0792, 0.904], ["Al", 0.571, 0.8197, 0.864], ["O", 0.3832, 0.8267, 0.2663], ["Al", 0.3954, 0.1951, 0.71], ["N", 0.5148, 0.0207, 0.6135], ["Al", 0.1064, 0.0005, 0.576], ["Al", 0.6508, 0.3864, 0.6614], ["O", 0.1355, 0.6216, 0.2895], ["O", 0.2208, 0.5367, 0.6047], ["N", 0.7596, 0.3942, 0.6085], ["Al", 0.4249, 0.3955, 0.4395], ["N", 0.988, 0.8089, 0.3552], ["Al", 0.3267, 0.5938, 0.4565], ["N", 0.5806, 0.812, 0.7948], ["O", 0.5975, 0.4893, 0.637], ["N", 0.5433, 0.2298, 0.6833], ["N", 0.3683, 0.3113, 0.8509], ["Al", 0.269, 0.2451, 0.3465], ["Al", 0.7829, 0.5192, 0.2711], ["O", 0.2848, 0.5844, 0.3313], ["N", 0.8933, 0.7094, 0.4472], ["O", 0.4037, 0.2873, 0.7622], ["Al", 0.6065, 0.6459, 0.5007], ["Al", 0.8761, 0.4616, 0.4787], ["Al", 0.9028, 0.3298, 0.7913], ["N", 0.903, 0.2029, 0.5764], ["Al", 0.2489, 0.2427, 0.797], ["O", 0.1765, 0.3703, 0.5422], ["Al", 0.6272, 0.9398, 0.4627], ["Al", 0.7706, 0.4993, 0.7684], ["Al", 0.6958, 0.3218, 0.8439], ["N", 0.8215, 0.2678, 0.8547], ["O", 0.8108, 0.0126, 0.6547], ["O", 0.322, 0.5896, 0.2247], ["O", 0.512, 0.3288, 0.5555], ["Al", 0.7798, 0.8886, 0.2976], ["N", 0.1174, 0.8466, 0.8098], ["Al", 0.7398, 0.9956, 0.3672], ["Al", 0.1821, 0.0016, 0.68], ["O", 0.8898, 0.5316, 0.3247], ["O", 0.6861, 0.2081, 0.5344], ["N", 0.8763, 0.1733, 0.7674], ["Al", 0.2288, 0.7995, 0.4178], ["O", 0.33, 0.4414, 0.4721], ["Al", 0.8362, 0.2024, 0.5134], ["N", 0.0548, 0.4716, 0.7894], ["Al", 0.7654, 0.1595, 0.2843], ["N", 0.7603, 0.8525, 0.3651], ["O", 0.2703, 0.8644, 0.3583], ["Al", 0.5021, 0.4017, 0.8077], ["Al", 0.6895, 0.8498, 0.6799], ["Al", 0.1624, 0.9294, 0.3613], ["N", 0.6582, 0.7915, 0.4615], ["N", 0.3304, 0.6109, 0.7533], ["O", 0.4868, 0.1375, 0.4133], ["Al", 0.5734, 0.5126, 0.3355], ["O", 0.0002, 0.0102, 0.6195], ["Al", 0.7733, 0.109, 0.8266], ["Al", 0.8127, 0.8557, 0.8745], ["Al", 0.0025, 0.8371, 0.2852], ["Al", 0.1938, 0.4698, 0.7694], ["O", 0.6828, 0.5976, 0.3843], ["N", 0.5216, 0.9266, 0.5101], ["Al", 0.033, 0.7202, 0.6919], ["Al", 0.6707, 0.6162, 0.6804], ["H", 0.8421, 0.4034, 0.2055], ["H", 0.2921, 0.501, 0.2264], ["H", 0.6112, 0.162, 0.2234], ["H", 0.6901, 0.1006, 0.1983], ["H", 0.8662, 0.2863, 0.8881], ["H", 0.1888, 0.1263, 0.9157], ["H", 0.3506, 0.3491, 0.8814], ["H", 0.1168, 0.7901, 0.8381]]}, "definitions": "The barrier for holes is the channel's valence edge less the insulator's, and that for electrons is the insulator's conduction edge less the channel's. By our own rule, the glass's valence edge passes over one filled level for every 20 anions, which in oxides usually puts it 0.2 to 0.7 eV under the highest, and with nitrogen can put it further. Its conduction edge passes over up to as many empty levels that are spread over fewer than ten atoms.", "run_times": ["r²SCAN and HSE06 on the channel in our DFT code, 2 runs (3 to 12 atoms): 17 to 235 s each on 16 vCPUs (AMD EPYC, Intel Xeon).", "melt, quench and vibrations of the glass with PET-MAD, 6 runs (132 atoms): 2,852 to 2,933 s each on 4 vCPUs (AMD EPYC).", "r²SCAN relaxation of the glass in our DFT code, 6 runs (132 atoms): 133 to 817 s each on 16 vCPUs (AMD EPYC, Intel Xeon).", "levels of the glass in our DFT code, once with HSE06 and twice with dielectric-dependent PBE0, 6 runs (132 atoms): 118 to 254 s each on 16 vCPUs (AMD EPYC, Intel Xeon).", "melt and quench of the film with PET-MAD, 16 runs (196 atoms): 1,277 to 6,641 s each on 4 vCPUs (AMD EPYC, Intel Xeon).", "relaxation of the sheet on the film with PET-MAD and D3, 16 runs (232 atoms): 444 to 1,303 s each on 4 vCPUs (AMD EPYC).", "r²SCAN+rVV10 relaxation of the stack in our DFT code, 16 runs (232 atoms): 84 to 193 s each on 16 vCPUs (AMD EPYC, Intel Xeon)."]}